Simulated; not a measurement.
{"formula": "CsMnH3", "space_group": "P6_3/mmc", "property": "Bader charges", "method": {"name": "r²SCAN, with Bader's analysis of the density", "program": "our DFT code", "known_error": "In our tests on over 100 crystals, our DFT code's and VASP's mean charges of an element differed by 0.01 e in the median, and by about 0.3 e at most, in perchlorates, where our DFT code's match a calculation with all the electrons."}, "notes": ["A Bader charge is not an oxidation state: in a salt it's usually smaller, and in an alloy it also counts how the atoms share the space.", "Our own script averages the atoms' charges, and gives any maximum of the density on a bond between two like atoms of a non-metal or metalloid to those atoms.", "The remaining notes are on the crystal's structure and ground state.", "r²SCAN can choose the wrong magnetic order, or give one to a crystal that really has none."], "caution": "The crystal's structure or ground state is in some doubt; see the notes after the results.", "structure": {"cell": {"a": 6.381, "c": 5.151}, "sites": [["Cs", "2c", "1/3", "2/3", 0.25], ["Mn", "2a", 0, 0, 0], ["H", "6h", 0.8712, 0.7424, 0.25]], "relaxed_in": "r²SCAN", "starting_structure": "a calculated one, made by putting other elements into a structure from the Materials Project or the Crystallography Open Database and relaxing it with the learned potential PET-OMat"}, "values": {"mean_charges_e": {"Cs": 0.78, "Mn": 1.07, "H": -0.62}, "mean_basin_volumes_Å3": {"Cs": 39.7, "Mn": 13.0, "H": 12.7}}, "ground_state": {"method": "r²SCAN", "program": "our DFT code", "energy_above_hull_meV_per_atom": 11, "magnetic_order": "antiferromagnetic"}, "notes_on_the_results": {"notes": ["The remaining notes are on the crystal's structure and ground state.", "Against the structure on which the magnetic orders were first compared, the lowest one's relaxation strains the crystal by up to 2.8% and shifts atoms by up to 0.06 Å.", "Without a U, the gap in r²SCAN of a compound with moments on an open d shell can be several times too narrow."]}, "run_times": {"this_property": ["Our DFT code, r²SCAN single point with Bader charges (20 atoms, 108 k-points, spin-polarised): 10 s on 16 vCPUs (AMD EPYC)."]}}